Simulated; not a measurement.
{"formula": "VCr14Mn", "space_group": "Cmmm", "property": "orbital make-up of the electronic states", "method": {"name": "r²SCAN, with Löwdin's projections of the states", "program": "our DFT code", "known_error": "In our tests on 61 crystals, our DFT code and VASP agreed within 0.05 eV on a centre and 1 point on a share nine times in ten, but another choice of orbitals often changes a share by 10 to 60% of itself, and typically moves a centre by 0.1 eV, or by 0.3 for an early metal's d and 0.7 for a metal's p."}, "notes": ["Our DFT code projects the states on free atoms' orbitals, made orthogonal by Löwdin's method, and our own script averages over energy, so counts and shares are approximate.", "A shell's centre is the mean energy of the middle 80% of its filled states, over all its element's atoms, and its marks are the means around their 10% and 90% points. Its count includes its share of the bonds, so a formally empty shell has one too.", "Energies are from the Fermi level, and states are counted down to −12 eV, or −17 for V 3d and Cr 3d. A shell may have gaps between its marks, so its centre is a mean and needn't be a level. Weight in a distant band can pull a mark far out, and the centre too.", "Densities of states are of both spins, and are converged to about 5%, except beside narrow peaks and in dips. Those at the Fermi level are averaged over about 0.1 eV, so beside a steep edge they take in its tail.", "The rest of the states lies in shells that aren't named, such as most elements' outer s, or in no orbital, as between the atoms. Most metals' empty p shells aren't projected on, so their neighbours' counts and shares take in part of that weight.", "The remaining notes are on the crystal's structure and ground state.", "r²SCAN puts the magnetic metals Cr, Fe and Co too low in energy beside many of their compounds, so one that has been made can seem unstable, most of all where that element is among its competing phases.", "r²SCAN can give a metal moments that are too large, or that the real one lacks, and can choose the wrong order.", "r²SCAN's large moments on Cr made several metals' volumes over 5% too large in our tests."], "values": {"filled_shells": {"V 3d": {"electrons_per_atom": 3.9, "centre_eV": -1.76, "lower_mark_eV": -3.7, "upper_mark_eV": -0.8}, "Cr 3d": {"electrons_per_atom": 5.0, "centre_eV": -2.52, "lower_mark_eV": -4.0, "upper_mark_eV": -1.4}, "Mn 3d": {"electrons_per_atom": 5.6, "centre_eV": -3.38, "lower_mark_eV": -4.4, "upper_mark_eV": -1.7}}, "states_at_the_fermi_level_per_eV_per_atom": 0.17, "mean_states_per_eV_per_atom_in_ranges_from_the_fermi_level": {"−1.5 to 0 eV": 0.6, "−0.3 to 0 eV": 0.1, "0 to 0.3 eV": 0.29, "0 to 1.5 eV": 1.19}, "shares_at_the_fermi_level_percent": {"Cr 3d": 61, "Mn 3d": 11, "V 3d": 3, "the rest": 25}, "states_at_the_fermi_level_per_eV_per_atom_of_its_element": {"V 3d": 0.084, "Cr 3d": 0.12, "Mn 3d": 0.31}}, "structure": {"cell": {"a": 5.929, "b": 8.386, "c": 8.387}, "sites": [["V", "2a", 0, 0, 0], ["Cr", "2c", 0.5, 0, 0.5], ["Cr", "2d", 0, 0, 0.5], ["Cr", "4e", 0.25, 0.25, 0], ["Cr", "4f", 0.25, 0.25, 0.5], ["Cr", "8n", 0, 0.2514, 0.2504], ["Cr", "8o", 0.249, 0, 0.2507], ["Mn", "2b", 0.5, 0, 0]], "relaxed_in": "r²SCAN", "starting_structure": "a calculated one from the Alexandria database"}, "ground_state": {"method": "r²SCAN", "program": "our DFT code", "energy_above_hull_meV_per_atom": 19, "magnetic_order": "ferrimagnetic"}, "notes_on_the_results": {"notes": ["Within 1.5 eV of the Fermi level the density of states, per eV and atom and averaged over about 0.1 eV, is highest (2.31) at the upper end of that range. Within 1.5 eV of the Fermi level it is lowest (0.092) at −0.20 eV."]}, "run_times": {"this_property": ["Our DFT code, r²SCAN single point with density of states (16 atoms, 320 k-points, 1,568-point k-mesh for the density of states, spin-polarised): 2.2 min on 16 vCPUs (Intel Xeon)."]}}